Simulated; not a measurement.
{"formula": "Pt2CuSn", "space_group": "Pmmn", "property": "Bader charges", "method": {"name": "r²SCAN, with Bader's analysis of the density", "program": "our DFT code", "known_error": "In our tests on over 100 crystals, our DFT code's and VASP's mean charges of an element differed by 0.01 e in the median, and by about 0.3 e at most, in perchlorates, where our DFT code's match a calculation with all the electrons."}, "notes": ["A Bader charge is not an oxidation state: in a salt it's usually smaller, and in an alloy it also counts how the atoms share the space.", "Our own script averages the atoms' charges, and gives any maximum of the density on a bond between two like atoms of a non-metal or metalloid to those atoms.", "Electrons between the atoms, as in an electride, count as an atom's unless the density has a maximum there.", "The values leave out spin–orbit coupling."], "caution": "The crystal's structure or ground state is in some doubt; see the notes after the results.", "structure": {"origin_choice": 2, "cell": {"a": 4.617, "b": 5.647, "c": 4.782}, "sites": [["Pt", "4e", 0.25, 0.4998, 0.2007], ["Cu", "2a", 0.25, 0.25, 0.7125], ["Sn", "2b", 0.25, 0.75, 0.6944]], "relaxed_in": "r²SCAN", "starting_structure": "a calculated one from the Alexandria database"}, "values": {"mean_charges_e": {"Pt": -0.7, "Cu": 0.34, "Sn": 1.06}, "mean_basin_volumes_Å3": {"Pt": 18.6, "Cu": 11.0, "Sn": 14.2}}, "ground_state": {"method": "r²SCAN", "program": "our DFT code", "energy_above_hull_meV_per_atom": 55, "magnetic_order": "none"}, "notes_on_the_results": {"notes": ["The remaining notes are on the crystal's structure and ground state.", "Another structure of this formula, one from Alexandria in space group I4/mmm, lies 12 meV per atom below the crystal."]}, "run_times": {"this_property": ["Our DFT code, r²SCAN single point with Bader charges (8 atoms, 756 k-points): 34 s on 4 vCPUs (AMD EPYC)."]}}